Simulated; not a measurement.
{"formula": "Nb2O2(Se2O5)(SeO3)2", "space_group": "Pc", "property": "surface energy and band edges", "of": {"face": "(1 0 0)", "terminations": ["half a plane of O, with O at 1.86 Å and NbO at 1.96 Å beneath it as cut", "half a plane of O, with O at 0.58 Å and OSe at 1.57 Å beneath it as cut"]}, "method": {"name": "r²SCAN on a slab", "program": "dft"}, "notes": ["The cut leaves half of one plane on each side, and a face that ends in a whole plane can have very different values.", "The cut breaks 2.0 Nb–O (1.96 Å) and 2.0 Se–O (1.73 Å) bonds per nm², for the two new faces together.", "The slab's two sides differ, so its energy and stress are their means, and any pair of numbers is in the order of the terminations.", "The slab is bare and stoichiometric. A learned potential (PET-OMat) chose its cut.", "The remaining notes are on the crystal's structure and ground state.", "The gap in r²SCAN is typically 20 to 30% too narrow, by our tests."], "caution": "Some of these results are doubtful; see the notes after them.", "structure": {"cell": {"a": 11.461, "b": 6.724, "c": 7.59, "beta": 108.95}, "sites": [["Nb", "2a", 0, 0.0043, 0], ["Nb", "2a", 0.3496, 0.4932, 0.8893], ["Se", "2a", 0.0126, 0.4442, 0.7393], ["Se", "2a", 0.336, 0.0567, 0.1524], ["Se", "2a", 0.6613, 0.4824, 0.4333], ["Se", "2a", 0.6739, 0.0709, 0.7794], ["O", "2a", 0.0034, 0.0781, 0.2282], ["O", "2a", 0.011, 0.2871, 0.5592], ["O", "2a", 0.168, 0.4784, 0.8323], ["O", "2a", 0.1828, 0.0144, 0.0538], ["O", "2a", 0.3327, 0.2156, 0.3279], ["O", "2a", 0.3552, 0.4212, 0.6647], ["O", "2a", 0.3595, 0.2133, 0.9899], ["O", "2a", 0.5305, 0.4727, 0.5034], ["O", "2a", 0.5879, 0.0995, 0.3288], ["O", "2a", 0.6775, 0.246, 0.964], ["O", "2a", 0.7669, 0.4157, 0.626], ["O", "2a", 0.8205, 0.0212, 0.3891], ["O", "2a", 0.9921, 0.287, 0.9028]], "relaxed_in": "r²SCAN", "starting_structure": "a calculated one from the Materials Project", "slab": {"atoms": 76, "thickness_A": 21.7, "surface_cell": {"a": 6.72, "b": 7.59, "gamma": 90.0}}}, "values": {"mean_surface_energy_J_per_m2": null, "ionisation_energy_eV": null, "electron_affinity_eV": null}, "ground_state": {"method": "r²SCAN", "program": "dft", "energy_above_hull_meV_per_atom": 0, "magnetic_order": "none"}, "notes_on_the_results": {"notes": ["As cut, the slab has an electric field inside, from a polar cut or from charge that passes between its sides, and it wasn't relaxed. Another termination of this face needn't have one. Such a field tilts a slab's levels, and makes its energy depend on its thickness. So its figures are unreliable, and none is given as a value."], "on_the_method": {"known_error": "None applies, since it gives no value."}}, "run_times": {"this_property": ["The learned potential PET-OMat, first guess at the structure, which DFT may not use (38 atoms): 14 s on 4 vCPUs (AMD EPYC).", "The learned potential PET-OMat, screening and relaxations of candidate slabs, 6 runs: from 3.7 min (at most 128 atoms, 1 face) to 14 min (at most 128 atoms, 13 faces) on 16 vCPUs, summing to 40 min.", "r²SCAN single point, 21 runs: from 10 s (38 atoms, 30 k-points) to 19 min (190 atoms, 30 k-points, cell with vacuum) on 16 vCPUs, summing to 70 min.", "r²SCAN single point (38 atoms, 20 k-points): 46 s on 4 vCPUs (Intel Xeon).", "r²SCAN relaxation in a fixed cell, 3 runs (6 k-points, cell with vacuum): from 49 s (76 atoms, 13 steps) to 4.7 min (114 atoms, 12 steps) on 16 vCPUs, summing to 6.8 min.", "r²SCAN single point with band energies (114 atoms, 6 k-points, bands at 17 k-points, cell with vacuum): 86 s on 16 vCPUs (AMD EPYC).", "r²SCAN single point with band energies, 2 runs (38 atoms, bands at 1 k-point): 21 s (12 k-points) and 26 s (18 k-points) on 4 vCPUs (Intel Xeon).", "HSE06 single point with band energies (38 atoms, 18 k-points, bands at 1 k-point): 77 s on 16 vCPUs (Intel Xeon).", "Together these used 32 vCPU-hours.", "These runs were for 7 cuts of its faces together."]}}